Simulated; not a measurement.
{"formula": "NaTlFeCl5", "space_group": "C2/c", "property": "relaxed structure and formation energy", "method": {"name": "r²SCAN+U+rVV10 (U = 2.5 eV on Fe)", "program": "our DFT code", "known_error": "On oxides and halides with a U in our tests, it missed measured formation enthalpies by 0.03 eV per atom and volumes by 2% on average. Its competing phases and elements may have used any of our builds. Put on one zero, their energies agreed within 0.13 meV per atom in nine of ten, but about one magnetic run in fifty ended in another state."}, "notes": ["A learned potential took the relaxation's first steps, and DFT finished it. No distortion of lower symmetry was looked for, except any that an order of spins or orbitals brings, so the crystal may be unstable against one.", "The values with spin–orbit coupling rest on a further run, with no atom moved and the spins started along c. All the others leave it out. In our tests on six compounds, our DFT code and VASP differed by 0.01 eV per atom on average in the coupling's effect on the formation energy.", "The hull is built from a list of measured and predicted phases of these elements, in the same method. Most of those were relaxed by a learned potential and then loosely by DFT, which in a few left the potential's cell as it was.", "The energies of the metals with a U, and of O₂, F₂ and Cl₂, each have a shift that is fitted to measured formation enthalpies.", "A label such as Cl1 counts that element's sites, in the structure's order.", "The formation energy is relative to bcc Na, hcp Tl, Fe's fitted energy and Cl₂'s fitted energy.", "Our list of phases has no other structure of this formula, so none was compared.", "Its gap is called direct or indirect in the zone of the magnetic cell, which is twice as large as the crystal's primitive cell and folds its bands.", "In our tests on five chlorides and bromides, the gap in r²SCAN with a U was up to 1.5 eV too narrow.", "r²SCAN+U+rVV10 can choose the wrong magnetic order, or give one to a crystal that really has none."], "values": {"formation_energy_eV_per_atom": -1.306, "energy_above_hull_meV_per_atom": 52, "band_gap_eV": 2.0, "gap_is_direct": true, "least_direct_gap_eV": 2.0, "density_g_per_cm3": 3.35, "volume_Å3_per_atom": 28.57, "magnetic_order": "antiferromagnetic", "kind_of_order_is_decided_in_this_method": true, "net_moment_μB_per_formula_unit": 0.0, "formation_energy_with_spin_orbit_eV_per_atom": -1.283, "band_gap_with_spin_orbit_eV": 1.99, "dimensions_of_bonding": 3, "is_polar": false, "nearest_neighbours_Å": {"Fe–Cl": 2.21, "Na–Cl": 2.55, "Tl–Cl": 2.83}, "neighbours": {"Na": "6 Cl (2 at 2.55, 2 at 2.92 and 2 at 2.93 Å, the nearest two 180° apart) [NaCl₆ octahedron, uneven bonds, angles 81 to 99°]", "Tl": "3 Cl (1 at 2.83 and 2 at 3.19 Å) [TlCl₃, flat, with angles of 80 and 160°; 4 more Cl at 3.48 Å]", "Fe": "4 Cl (2 at 2.21 and 2 at 2.22 Å) [FeCl₄ tetrahedron, angles 105 to 113°]", "Cl1": "2 Na at 2.55 Å (127° apart) and 1 Tl at 2.83 Å", "Cl2": "1 Fe at 2.22 Å, 1 Na at 2.92 Å and 1 Tl at 3.19 Å", "Cl3": "1 Fe at 2.21 Å and 1 Na at 2.93 Å"}, "lowest_mixture_of_other_formulas": [{"formula": "TlFeCl4", "space_group": "Pnna", "share_of_atoms": 0.75, "formation_energy_eV_per_atom": -1.114, "structure_is_by_analogy": true}, {"formula": "NaCl", "space_group": "Fm-3m", "share_of_atoms": 0.25, "formation_energy_eV_per_atom": -2.091, "structure_is_from": "the Materials Project"}], "energy_above_that_mixture_meV_per_atom": 52}, "structure": {"cell": {"a": 9.02, "b": 12.102, "c": 9.146, "beta": 113.69}, "sites": [["Na", "4a", 0, 0, 0], ["Tl", "4e", 0, 0.3278, 0.25], ["Fe", "4e", 0, 0.6764, 0.25], ["Cl", "4e", 0, 0.0939, 0.25], ["Cl", "8f", 0.121, 0.2178, 0.6327], ["Cl", "8f", 0.1716, 0.4269, 0.9433]], "relaxed_in": "r²SCAN+U+rVV10 (U = 2.5 eV on Fe)", "before_relaxation": {"source": "a calculated one from the Alexandria database", "space_group": "C2/c", "cell": {"a": 9.401, "b": 12.336, "c": 9.551, "beta": 113.3}, "sites": [["Na", "4a", 0, 0, 0], ["Tl", "4e", 0, 0.3157, 0.25], ["Fe", "4e", 0, 0.6751, 0.25], ["Cl", "4e", 0, 0.087, 0.25], ["Cl", "8f", 0.1163, 0.2212, 0.6362], ["Cl", "8f", 0.1663, 0.429, 0.9272]]}}, "notes_on_the_results": {"notes": ["Through its 6 Cl, Na shares corners with 2 Na (Na–Cl–Na 127°), 4 Tl and 4 Fe. Through its 3 Cl, Tl shares corners with 4 Na and 2 Fe. Through its 4 Cl, Fe shares corners with 4 Na and 2 Tl.", "Occupations of the d shells' natural orbitals, out of 1 for each spin, with U = 2.5 eV on Fe: Fe, majority 1.00 × 5 and minority 0.25, 0.24, 0.23, 0.13, 0.12."]}, "run_times": {"relaxation_and_ground_state": ["The learned potential PET-OMat, first guess at the structure, which DFT may not use (16 atoms): 6 s on 4 vCPUs (AMD EPYC).", "Our DFT code, r²SCAN+U+rVV10 single point, 13 runs (spin-polarised): from 5 s (16 atoms, 3×3×3 k-mesh) to 19 s (32 atoms, 48 k-points) on 16 vCPUs, summing to 2.5 min.", "Our DFT code, r²SCAN+U+rVV10 single point, 5 runs (16 atoms, light settings): from 15 s to 38 s (both of those: 16 k-points, spin-polarised) on 4 vCPUs (Intel Xeon), summing to 2.1 min.", "Our DFT code, r²SCAN+U+rVV10 relaxation (16 atoms, 3×3×3 k-mesh, spin-polarised, 6 steps): 31 s on 16 vCPUs (Intel Xeon).", "Our DFT code, r²SCAN+U+rVV10 single point with band energies, 3 runs (32 atoms, spin-polarised): from 12 s (8 k-points, bands at 12 k-points) to 1.7 min (48 k-points, bands at 36 k-points) on 16 vCPUs, summing to 2.8 min.", "Our DFT code, r²SCAN+U+rVV10+SOC single point with band energies (32 atoms, 8 k-points, bands at 12 k-points): 31 s on 16 vCPUs (AMD EPYC).", "Together these used 1.8 vCPU-hours."]}}